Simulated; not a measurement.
{"formula": "BaPt2S4", "space_group": "P2_1/m", "property": "band gap under pressure", "method": {"name": "r²SCAN, from cells of slightly less and more volume with the shape and atoms relaxed, at 0 K", "program": "dft", "known_error": "In our tests of r²SCAN on nine mostly stiff crystals without moments, the gap's dE/d ln V was on average 1.0 eV from the measured one and its dE/dP 7 meV per GPa, though a soft crystal's error per GPa can be many times that."}, "notes": ["The slopes leave out spin–orbit coupling, which can change them.", "The remaining notes are on the crystal's structure and ground state.", "The gap in r²SCAN is typically 20 to 30% too narrow, by our tests."], "caution": "Some of these results are doubtful; see the notes after them.", "structure": {"cell": {"a": 6.868, "b": 6.919, "c": 7.087, "beta": 109.72}, "sites": [["Ba", "2e", 0.2799, 0.25, 0.4939], ["Pt", "2a", 0, 0, 0], ["Pt", "2e", 0.5094, 0.25, 0.005], ["S", "2e", 0.0162, 0.25, 0.7861], ["S", "2e", 0.7877, 0.25, 0.5028], ["S", "4f", 0.3605, 0.0037, 0.1334]], "relaxed_in": "r²SCAN", "starting_structure": "a guess, made by putting other elements into another crystal's structure, and relaxing or resizing it with learned potentials"}, "values": {"gap_slope_with_pressure_meV_per_GPa": -19.3, "gap_slope_with_log_volume_eV": 1.03, "least_direct_gap_slope_with_log_volume_eV": -0.12, "hydrostatic_bulk_modulus_GPa": 53.1}, "ground_state": {"method": "r²SCAN", "program": "dft", "energy_above_hull_meV_per_atom": 0, "band_gap_eV": 1.42, "band_gap_with_spin_orbit_eV": 1.42, "magnetic_order": "none"}, "notes_on_the_results": {"notes": ["With 2% less and more volume (steps of 0.02 in ln V), and the shape and atoms relaxed, the pressure changes by +1.12 and −1.01 GPa, which is a bulk modulus of 53.1 GPa. Each 1% of volume changes a by 0.22%, b by 0.23% and c by 0.44%, and the angles too.", "The r²SCAN gap changes by −20 meV when squeezed and by +21 meV when stretched, so dE/d ln V is 1.03 eV and dE/dP is −19.3 meV per GPa.", "The least direct gap changes by +3 meV when squeezed and by −2 meV when stretched, so its dE/d ln V is −0.12 eV and its dE/dP is 2.2 meV per GPa.", "A slope of under 1 eV in the volume is within the method's error, so even its sign is unsure."]}, "run_times": {"this_property": ["r²SCAN relaxation in a fixed cell, 7 runs (14 atoms, 150 k-points): from 16 s (3 steps) to 35 s (6 steps) on 16 vCPUs (AMD EPYC), summing to 2.6 min.", "r²SCAN single point with band energies, 3 runs (14 atoms, 36 k-points, bands at 63 k-points): 10 to 11 s each on 16 vCPUs (AMD EPYC), summing to 31 s.", "Together these used 50 vCPU-minutes."]}}